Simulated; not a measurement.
{"material": "amorphous SiO₂/largely crystalline HfO₂ with an oxide layer of 75% V and 25% Ca", "family": "dipole layers between amorphous silica and largely crystalline hafnia", "design": {"dopant": "Ca", "codopant": "V", "share": 75}, "added_cations_1e14_per_cm2": {"Ca": 1.81, "V": 5.44}, "method": "Learned potentials made this structure. NEP89 quenched the two films, and PET-MAD relaxed them, and then, with every mass set to 25 u, melted the middle of the stack at 5000 K, held it at 3200 K for 4.5 ps, cooled it to 1400 K in 9 ps and then to 100 K, and relaxed it. r²SCAN at 500 eV (PAW, Γ point, dipole correction) then relaxed it for up to 12 steps, towards 0.12 eV/Å. Atoms tagged 0 stayed where the potentials put them, and those tagged 2 moved as one body. The undoped stacks' and crystalline oxides' values were calculated beforehand in the DFT code, with the same PAW files. A threshold shift is the vacuum step of a blank, which is the same stack with a layer of HfO₂, less this stack's.", "check_against_measurements": "This method missed its check: for six elements, differences between mean shifts were 0.32 V off, where 0.25 was allowed and predicting no change gives 0.44. That supports a large change's direction, and not its size. The other quantities are unchecked. No measured shift was compared for Ca. No measured shift was compared for V.", "limits": "There is no silicon channel, gate metal or fixed charge, and the layer was put at the interface by hand. The potentials have no explicit long-range electrostatics. PET-MAD's energies favour large dipoles more than r²SCAN's do, so it probably exaggerates differences between layers. The slab's free faces can set its gap. The melt's height is fixed by an assumed volume for each oxide, which the added thickness mostly repeats.", "note": "This is one small glass. Its step scatters from glass to glass by 0.6 to 1.2 V, depending on the layer, so only the mean of many is a prediction. A state's shares are as the DFT code divides it among the atoms, and another division would give other shares.", "zero_of_the_shifts": "The blank only adds HfO₂ to HfO₂, which should shift nothing, yet its vacuum step lies 0.26 ± 0.05 V from that of the stack with no layer, for an unknown cause. So the zero of these shifts is unsure by about that much, and those from the blank were mostly more negative than the measured ones.", "threshold_shift_of_all_cells_V": {"mean": -0.392, "standard_error": 0.072, "cells": 125, "mean_from_the_stack_with_no_layer": -0.116}, "r2SCAN": {"vacuum_step_hafnia_less_silica_eV": 1.633, "slab_gap_eV": 2.15, "highest_filled_state_shares": {"O": 0.95, "Si": 0.0, "Hf": 0.05, "V": 0.0, "Ca": 0.0}, "lowest_empty_state_shares": {"O": 0.6, "Si": 0.39, "Hf": 0.0, "V": 0.0, "Ca": 0.0}, "threshold_shift_V": -2.429, "largest_force_left_eV_per_angstrom": 0.39, "dopants": {"Ca": {"effective_coordination_number": 5.2, "oxygen_bond_angstrom": 2.314, "share_of_its_oxygens_on_Si": 0.27, "share_of_its_oxygens_on_Hf": 0.45}, "V": {"effective_coordination_number": 3.81, "oxygen_bond_angstrom": 1.711, "share_of_its_oxygens_on_Si": 0.13, "share_of_its_oxygens_on_Hf": 0.57}}, "Si_O_Si_bridges": 46, "oxygens_on_one_Si": 4, "O_O_bonds": 0}, "structure_from_the_learned_potentials": {"cell_angstrom": [10.5, 10.5, 30.0], "elements": "O Si O O Si O O O Si O O O Si Si O O Si O O Si Si Si O O O O O O O Si Si O O Si O Si Si O Si O O O O O O O Si O O Si O Si O Si O Si O O O Si O O O Si O O Si Si O O O O O O Hf O O Hf O Hf O Hf O O Hf O O O O O O Hf O O Hf Hf O O Hf O Hf O O O O O O Hf Hf Hf O Hf O Hf Hf O Hf O O O O Hf O O O Hf Hf O O Hf O O O Hf O O Hf O O O Hf O O O O O O O O O V Ca O V V O O O V O O O V V O O O Ca O", "tags": "1110100111100111100000000110110111001101000010001111101001101001000010112221222212112121221121211111221121111122211211221122122112221211122212211111111111111111111111111", "positions_angstrom": [[0.496, 8.084, 13.016], [9.75, 8.03, 14.121], [6.022, 6.223, 9.288], [5.727, 4.44, 7.531], [4.141, 8.011, 11.948], [9.86, 3.636, 6.131], [4.069, 10.345, 7.87], [5.09, 5.312, 14.013], [0.582, 1.409, 12.018], [6.838, 3.868, 9.869], [5.462, 7.812, 12.833], [3.89, 1.062, 5.528], [5.192, 7.603, 6.316], [6.207, 1.137, 11.211], [0.942, 4.603, 10.084], [3.215, 5.758, 9.332], [1.606, 5.97, 9.477], [2.062, 2.992, 5.88], [9.553, 6.292, 6.289], [6.739, 4.906, 8.689], [4.602, 10.347, 6.325], [10.162, 10.208, 6.757], [0.714, 2.523, 8.068], [4.682, 3.587, 5.443], [3.867, 2.398, 7.786], [8.565, 8.904, 13.346], [2.077, 0.942, 12.485], [0.279, 1.008, 5.96], [8.924, 2.256, 9.485], [8.889, 9.007, 9.304], [3.622, 2.554, 6.166], [1.203, 7.169, 10.518], [4.828, 1.225, 12.07], [8.628, 9.968, 12.16], [6.201, 0.14, 6.492], [4.479, 6.776, 9.159], [1.332, 7.003, 12.171], [0.603, 1.182, 10.404], [4.22, 1.172, 8.812], [3.184, 0.966, 10.05], [7.399, 4.626, 5.555], [4.439, 8.884, 5.618], [8.222, 4.952, 8.002], [5.248, 6.187, 5.521], [5.689, 1.191, 9.623], [1.017, 6.368, 7.997], [5.783, 4.693, 5.939], [9.318, 7.638, 8.625], [0.677, 5.55, 12.492], [0.186, 4.371, 11.531], [3.549, 9.518, 12.021], [3.405, 0.555, 11.61], [9.734, 0.621, 12.505], [8.778, 4.847, 6.456], [7.127, 10.338, 11.63], [7.301, 9.563, 6.995], [8.658, 9.953, 6.216], [0.5, 2.985, 12.278], [2.922, 7.04, 12.434], [10.303, 7.266, 7.381], [7.297, 2.272, 11.625], [10.142, 0.188, 8.311], [4.367, 7.405, 7.686], [8.102, 3.188, 10.574], [7.586, 9.566, 8.598], [0.325, 8.695, 6.727], [10.347, 1.604, 9.079], [0.586, 2.57, 6.452], [9.082, 4.294, 11.213], [6.732, 8.081, 6.593], [9.259, 9.233, 10.789], [4.4, 7.85, 10.346], [8.741, 9.49, 22.542], [5.242, 6.767, 22.741], [1.742, 8.241, 24.127], [6.938, 5.394, 20.872], [3.484, 1.845, 24.551], [10.488, 0.404, 23.021], [5.235, 4.237, 22.545], [10.488, 5.653, 23.028], [9.369, 5.065, 18.588], [5.244, 8.24, 24.132], [6.421, 5.452, 18.168], [0.787, 1.426, 14.995], [6.99, 0.403, 23.028], [5.29, 1.977, 18.126], [6.988, 1.842, 24.556], [7.662, 2.999, 19.253], [10.492, 9.536, 24.494], [1.74, 6.766, 22.739], [4.038, 4.335, 18.661], [8.826, 9.476, 20.418], [1.738, 1.517, 22.735], [8.417, 7.764, 19.466], [8.736, 2.989, 24.132], [1.8, 9.265, 20.385], [5.074, 0.192, 15.871], [3.423, 8.209, 20.507], [7.157, 7.394, 17.757], [6.6, 7.164, 15.747], [1.736, 2.989, 24.128], [6.995, 9.536, 24.504], [10.316, 3.066, 20.487], [1.179, 6.745, 16.034], [3.491, 7.097, 24.551], [3.892, 6.781, 18.04], [3.577, 0.35, 20.805], [3.486, 1.374, 18.836], [9.614, 5.424, 16.164], [1.683, 4.387, 20.452], [10.488, 1.842, 24.552], [3.49, 5.654, 23.026], [8.741, 6.767, 22.74], [6.831, 3.415, 17.485], [0.23, 1.463, 19.386], [8.738, 1.52, 22.739], [8.666, 4.269, 20.291], [10.491, 5.578, 20.873], [3.494, 9.539, 24.503], [10.493, 7.094, 24.555], [0.104, 8.21, 20.629], [10.238, 6.843, 19.124], [5.247, 9.487, 22.546], [5.24, 1.516, 22.742], [3.439, 5.386, 20.905], [8.743, 8.24, 24.129], [6.989, 5.652, 23.029], [0.07, 0.215, 20.981], [2.28, 9.282, 16.008], [3.489, 0.403, 23.025], [6.979, 4.285, 24.506], [1.746, 9.488, 22.542], [7.018, 9.427, 17.402], [5.236, 2.991, 24.131], [6.968, 10.236, 20.83], [10.136, 8.957, 15.422], [5.09, 9.36, 20.375], [8.73, 4.239, 22.548], [6.993, 7.093, 24.557], [1.736, 4.238, 22.545], [5.232, 5.814, 19.838], [10.481, 4.285, 24.502], [3.485, 4.288, 24.503], [7.281, 1.466, 16.758], [10.307, 1.978, 17.43], [5.873, 7.685, 19.487], [0.988, 8.273, 18.26], [1.782, 0.177, 18.891], [9.122, 7.115, 17.21], [8.134, 4.214, 16.203], [1.002, 2.439, 16.284], [3.057, 0.678, 14.972], [4.727, 10.171, 18.557], [5.403, 7.002, 14.508], [1.053, 8.326, 16.495], [9.262, 0.117, 18.864], [0.605, 4.062, 15.908], [2.576, 1.984, 16.954], [4.259, 4.071, 14.979], [9.334, 6.539, 14.486], [2.14, 2.611, 19.697], [3.486, 2.858, 14.171], [3.088, 5.408, 17.756], [5.954, 0.379, 17.228], [1.535, 5.493, 18.688], [5.43, 3.418, 15.931], [3.162, 4.901, 16.07], [9.02, 0.135, 16.669], [4.068, 7.538, 15.131]]}, "structure_after_r2SCAN": {"cell_angstrom": [10.5, 10.5, 30.0], "elements": "O Si O O Si O O O Si O O O Si Si O O Si O O Si Si Si O O O O O O O Si Si O O Si O Si Si O Si O O O O O O O Si O O Si O Si O Si O Si O O O Si O O O Si O O Si Si O O O O O O Hf O O Hf O Hf O Hf O O Hf O O O O O O Hf O O Hf Hf O O Hf O Hf O O O O O O Hf Hf Hf O Hf O Hf Hf O Hf O O O O Hf O O O Hf Hf O O Hf O O O Hf O O Hf O O O Hf O O O O O O O O O V Ca O V V O O O V O O O V V O O O Ca O", "tags": "1110100111100111100000000110110111001101000010001111101001101001000010112221222212112121221121211111221121111122211211221122122112221211122212211111111111111111111111111", "positions_angstrom": [[0.423, 8.201, 12.896], [9.693, 8.087, 14.011], [6.03, 6.232, 9.269], [5.727, 4.44, 7.531], [4.014, 8.104, 11.867], [9.86, 3.636, 6.131], [4.069, 10.345, 7.87], [4.997, 5.49, 13.737], [0.454, 1.537, 12.333], [6.776, 3.822, 9.818], [5.322, 8.083, 12.773], [3.89, 1.062, 5.528], [5.192, 7.603, 6.316], [6.143, 1.106, 11.185], [0.911, 4.657, 10.023], [3.224, 5.752, 9.314], [1.621, 5.999, 9.464], [2.062, 2.992, 5.88], [9.553, 6.292, 6.289], [6.739, 4.906, 8.689], [4.602, 10.347, 6.325], [10.162, 10.208, 6.757], [0.714, 2.523, 8.068], [4.682, 3.587, 5.443], [3.867, 2.398, 7.786], [8.45, 8.915, 13.282], [2.023, 0.992, 12.405], [0.279, 1.008, 5.96], [8.846, 2.238, 9.326], [8.9, 9.021, 9.294], [3.622, 2.554, 6.166], [1.225, 7.255, 10.429], [4.736, 1.159, 12.0], [8.533, 9.989, 12.107], [6.201, 0.14, 6.492], [4.479, 6.776, 9.159], [1.257, 7.098, 12.086], [0.43, 1.31, 10.528], [4.22, 1.172, 8.812], [3.099, 1.064, 9.956], [7.399, 4.626, 5.555], [4.439, 8.884, 5.618], [8.222, 4.952, 8.002], [5.248, 6.187, 5.521], [5.666, 1.174, 9.59], [1.017, 6.368, 7.997], [5.783, 4.693, 5.939], [9.318, 7.638, 8.625], [0.514, 5.691, 12.355], [0.097, 4.45, 11.436], [3.309, 9.534, 11.753], [3.275, 0.593, 11.494], [9.509, 0.705, 12.474], [8.778, 4.847, 6.456], [7.035, 10.29, 11.54], [7.301, 9.563, 6.995], [8.658, 9.953, 6.216], [0.439, 3.144, 12.239], [2.845, 7.095, 12.391], [10.303, 7.266, 7.381], [7.249, 2.237, 11.558], [10.142, 0.188, 8.311], [4.367, 7.405, 7.686], [8.062, 3.127, 10.48], [7.586, 9.566, 8.598], [0.325, 8.695, 6.727], [10.347, 1.604, 9.079], [0.586, 2.57, 6.452], [9.012, 4.293, 11.056], [6.732, 8.081, 6.593], [9.237, 9.239, 10.779], [4.399, 7.86, 10.309], [8.24, 9.718, 22.136], [4.741, 6.995, 22.335], [1.242, 8.469, 23.721], [6.436, 5.572, 20.458], [2.983, 2.074, 24.144], [9.988, 0.633, 22.614], [4.734, 4.466, 22.138], [9.988, 5.882, 22.622], [8.815, 5.295, 18.192], [4.743, 8.469, 23.725], [5.899, 5.552, 17.778], [0.573, 1.665, 14.17], [6.489, 0.631, 22.622], [4.798, 2.108, 17.72], [6.487, 2.071, 24.15], [7.194, 3.146, 18.903], [9.991, 9.764, 24.088], [1.239, 6.995, 22.333], [3.467, 4.498, 18.211], [8.339, 9.673, 20.051], [1.237, 1.745, 22.329], [7.965, 7.904, 19.189], [8.235, 3.218, 23.726], [1.33, 9.486, 19.999], [4.862, 0.249, 15.457], [2.94, 8.43, 20.182], [6.782, 7.476, 17.54], [6.614, 7.212, 15.456], [1.235, 3.217, 23.722], [6.494, 9.765, 24.098], [9.83, 3.27, 19.974], [1.364, 7.051, 15.847], [2.99, 7.325, 24.144], [3.416, 6.933, 17.752], [3.104, 0.574, 20.378], [3.006, 1.528, 18.505], [9.113, 5.473, 16.052], [1.176, 4.547, 20.04], [9.987, 2.07, 24.146], [2.989, 5.882, 22.62], [8.24, 6.996, 22.334], [6.343, 3.491, 17.144], [-0.277, 1.633, 18.903], [8.238, 1.748, 22.332], [8.153, 4.465, 19.932], [9.996, 5.765, 20.458], [2.993, 9.767, 24.096], [9.992, 7.323, 24.149], [-0.375, 8.441, 20.28], [9.85, 7.075, 18.796], [4.746, 9.716, 22.14], [4.739, 1.744, 22.336], [2.915, 5.573, 20.482], [8.242, 8.469, 23.722], [6.488, 5.88, 22.623], [-0.412, 0.47, 20.542], [2.215, 9.648, 15.81], [2.988, 0.631, 22.619], [6.478, 4.513, 24.099], [1.245, 9.716, 22.135], [6.54, 9.473, 17.144], [4.735, 3.219, 23.724], [6.477, 10.424, 20.398], [10.106, 9.083, 15.244], [4.623, 9.508, 19.997], [8.229, 4.468, 22.141], [6.492, 7.321, 24.15], [1.235, 4.466, 22.139], [4.691, 5.944, 19.447], [9.98, 4.513, 24.095], [2.984, 4.516, 24.096], [6.902, 1.52, 16.548], [9.948, 1.827, 16.762], [5.397, 7.81, 19.155], [0.776, 8.432, 18.047], [1.302, 0.387, 18.45], [8.814, 7.369, 16.933], [7.678, 4.263, 15.848], [0.573, 2.517, 15.692], [2.968, 1.019, 14.649], [4.241, 10.308, 18.164], [5.313, 7.131, 14.349], [1.065, 8.596, 16.304], [8.791, 0.247, 18.452], [0.172, 4.174, 15.678], [2.079, 2.174, 16.442], [4.001, 4.251, 14.545], [9.295, 6.598, 14.363], [1.641, 2.795, 19.236], [3.224, 3.175, 13.581], [2.578, 5.62, 17.295], [5.538, 0.458, 16.922], [1.0, 5.638, 18.247], [5.044, 3.367, 15.475], [2.874, 5.005, 15.632], [8.516, -0.034, 16.324], [4.036, 7.623, 15.128]]}, "run_times": ["melt and quench of 2 cells with the learned potential PET-MAD, 64 runs (169 atoms): 3,159 to 12,857 s each on 4 vCPUs (AMD EPYC, Intel Xeon).", "r²SCAN relaxation, 128 runs (169 atoms): 112 to 1,063 s each on 16 vCPUs (AMD EPYC, Intel Xeon).", "HSE06 single point, 4 runs (169 atoms): 953 to 1,256 s each on 16 vCPUs (AMD EPYC, Intel Xeon)."]}